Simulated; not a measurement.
{"material": "amorphous SiO₂/largely crystalline HfO₂ with an oxide layer of 50% Gd and 50% Sm", "family": "dipole layers between amorphous silica and largely crystalline hafnia", "design": {"dopant": "Sm", "codopant": "Gd", "share": 50}, "added_cations_1e14_per_cm2": {"Gd": 3.63, "Sm": 3.63}, "method": "Learned potentials made this structure. NEP89 quenched the two films, and PET-MAD relaxed them, and then, with every mass set to 25 u, melted the middle of the stack at 5000 K, held it at 3200 K for 4.5 ps, cooled it to 1400 K in 9 ps and then to 100 K, and relaxed it. r²SCAN in VASP at 420 eV (PAW, Γ point, dipole correction) then relaxed it for up to 12 steps, towards 0.12 eV/Å. Atoms tagged 0 stayed where the potentials put them, and those tagged 2 moved as one body. A threshold shift is the vacuum step of a blank, which is the same stack with a layer of HfO₂, less this stack's. The learned potential is poor for open 4f shells, so it melted Y in place of Gd, and only the DFT relaxation tells the two apart. There Gd is trivalent, with its 4f electrons held in the core, so their levels are left out of the gap. The learned potential is poor for open 4f shells, so it melted Y in place of Sm, and only the DFT relaxation tells the two apart. There Sm is trivalent, with its 4f electrons held in the core, so their levels are left out of the gap. Our DFT code has no PAW file of Eu, Gd or Yb with 4f in the core, so VASP calculated these cells. The undoped ones are our DFT code's.", "check_against_measurements": "This method missed its check: for six elements, differences between mean shifts were 0.32 V off, where 0.25 was allowed and predicting no change gives 0.44. That supports a large change's direction, and not its size. The other quantities are unchecked. Measured with Gd alone, in other stacks: about −0.35 V from a cap of unknown dose, though +0.11 V without the gate's silicon overlayer (Caraveo-Frescas et al., Applied Physics Letters, 2012). No measured shift was compared for Sm.", "limits": "There is no silicon channel, gate metal or fixed charge, and the layer was put at the interface by hand. The potentials have no explicit long-range electrostatics. PET-MAD's energies favour large dipoles more than r²SCAN's do, so it probably exaggerates differences between layers. The slab's free faces can set its gap. The melt's height is fixed by an assumed volume for each oxide, which the added thickness mostly repeats.", "note": "This is one small glass. Its step scatters from glass to glass by 0.6 to 1.2 V, depending on the layer, so only the mean of many is a prediction. A state's shares are of its weight inside VASP's PAW spheres, and another division would give other shares.", "caution": "Some of these results are doubtful; see the notes after them.", "zero_of_the_shifts": "The blank only adds HfO₂ to HfO₂, which should shift nothing, yet its vacuum step lies 0.26 ± 0.05 V from that of the stack with no layer, for an unknown cause. So the zero of these shifts is unsure by about that much, and those from the blank were mostly more negative than the measured ones.", "threshold_shift_of_all_cells_V": {"mean": -0.564, "standard_error": 0.083, "cells": 127, "mean_from_the_stack_with_no_layer": -0.296}, "r2SCAN": {"vacuum_step_hafnia_less_silica_eV": -0.552, "slab_gap_eV": 3.352, "highest_filled_state_shares": {"O": 0.94, "Si": 0.0, "Hf": 0.05, "Sm": 0.0, "Gd": 0.01}, "lowest_empty_state_shares": {"O": 0.14, "Si": 0.0, "Hf": 0.86, "Sm": 0.0, "Gd": 0.0}, "threshold_shift_V": -0.836, "largest_force_left_eV_per_angstrom": 0.12, "dopants": {"Gd": {"effective_coordination_number": 5.01, "oxygen_bond_angstrom": 2.271, "share_of_its_oxygens_on_Si": 0.53, "share_of_its_oxygens_on_Hf": 0.41}, "Sm": {"effective_coordination_number": 5.02, "oxygen_bond_angstrom": 2.316, "share_of_its_oxygens_on_Si": 0.38, "share_of_its_oxygens_on_Hf": 0.67}}, "Si_O_Si_bridges": 40, "oxygens_on_one_Si": 16, "O_O_bonds": 0}, "structure_from_the_learned_potentials": {"cell_angstrom": [10.5, 10.5, 29.0], "elements": "O O O Si O O Si Si O O O O O O Si O O Si Si O O O Si O O Si Si Si Si O O O Si Si O O O O O O O O O Si O Si O O O O O O Si Si Si O Si O Si O Si O O Si O Si Si O O O O O O O Hf O O O Hf O O O Hf O O O O Hf Hf Hf O Hf Hf Hf O Hf Hf O Hf O Hf Hf O O O Hf Hf O O O O O Hf O O O Hf O O O Hf Hf O Hf O Hf Hf O O O O O O O O O Hf O O O O O O O Sm O Sm O O O O Sm O O Gd Gd O Gd O O Sm Gd O O", "tags": "00101011101100111000011000001111010101111000110011001100011111110000110021212221121112122211212111211121221221111212221222212111111222112222121211111111111111111111", "positions_angstrom": [[1.993, 1.491, 8.725], [4.124, 2.274, 7.328], [9.829, 0.224, 13.548], [9.264, 4.665, 5.804], [8.425, 9.06, 10.159], [5.684, 2.677, 5.297], [4.908, 9.19, 9.202], [4.601, 3.823, 10.663], [8.205, 1.057, 10.088], [8.797, 4.752, 7.359], [1.977, 8.522, 18.235], [0.978, 5.696, 9.475], [2.145, 7.383, 7.788], [10.11, 0.345, 8.481], [9.218, 2.203, 10.685], [6.26, 8.316, 12.166], [3.422, 3.661, 9.548], [0.971, 0.713, 7.718], [4.201, 2.12, 5.722], [4.209, 0.537, 5.36], [8.827, 8.846, 5.814], [5.389, 1.145, 12.498], [8.603, 10.337, 9.143], [0.707, 1.694, 6.435], [6.186, 9.282, 5.793], [2.077, 8.446, 6.556], [9.853, 7.606, 6.123], [4.667, 9.713, 6.181], [5.129, 1.114, 10.878], [3.544, 1.126, 10.72], [0.224, 1.642, 10.761], [6.766, 5.016, 8.754], [0.854, 7.152, 8.753], [9.633, 1.936, 13.573], [7.365, 2.613, 7.428], [7.566, 6.704, 10.7], [4.688, 10.034, 7.77], [3.516, 8.946, 9.984], [8.763, 8.389, 12.697], [0.806, 7.912, 10.249], [5.669, 2.613, 10.37], [10.065, 7.369, 7.75], [2.804, 2.816, 5.149], [7.881, 3.848, 8.345], [5.748, 10.298, 10.113], [4.638, 2.34, 13.347], [1.689, 9.894, 7.16], [1.978, 3.761, 7.426], [0.697, 2.392, 13.588], [6.356, 3.447, 19.071], [3.549, 8.567, 5.88], [7.71, 10.076, 7.817], [8.944, 9.397, 14.041], [1.092, 6.323, 11.011], [2.926, 2.761, 8.295], [8.186, 3.61, 5.131], [1.425, 3.113, 6.041], [5.661, 7.662, 9.189], [7.019, 6.064, 16.205], [7.416, 9.672, 14.493], [6.309, 6.209, 9.774], [8.812, 2.469, 12.254], [3.327, 1.788, 14.162], [7.762, 8.183, 11.401], [9.304, 6.249, 5.387], [7.235, 2.443, 5.805], [7.643, 9.903, 6.206], [7.726, 0.898, 5.515], [8.772, 3.426, 9.648], [2.573, 6.333, 11.699], [0.268, 4.088, 5.47], [0.856, 7.983, 5.572], [8.279, 4.914, 23.817], [9.411, 8.439, 20.333], [1.735, 3.161, 23.441], [1.237, 5.376, 19.392], [8.277, 1.414, 23.812], [0.263, 10.162, 22.055], [9.65, 8.411, 22.342], [4.032, 1.368, 20.204], [9.822, 10.145, 17.983], [0.261, 3.163, 22.054], [5.401, 8.22, 18.41], [9.196, 2.969, 17.967], [9.034, 4.92, 19.885], [2.986, 10.169, 21.857], [4.252, 8.278, 20.131], [1.736, 10.162, 23.443], [1.736, 6.66, 23.436], [6.986, 6.661, 23.444], [5.931, 1.638, 16.748], [5.091, 4.915, 18.505], [4.402, 8.414, 22.339], [2.765, 9.971, 19.709], [3.03, 8.414, 23.809], [8.604, 10.15, 19.65], [8.257, 6.899, 19.691], [6.388, 6.357, 19.098], [6.982, 3.161, 23.441], [0.898, 6.324, 16.681], [8.185, 2.967, 19.702], [10.286, 5.08, 17.885], [0.587, 1.413, 23.869], [7.158, 6.282, 14.588], [3.03, 4.911, 23.807], [9.649, 1.412, 22.342], [0.228, 1.516, 17.791], [5.838, 8.415, 23.869], [5.512, 3.161, 22.051], [2.294, 9.572, 12.522], [9.547, 1.454, 20.195], [6.384, 7.583, 16.562], [5.356, 1.489, 18.572], [2.988, 6.663, 21.853], [5.806, 4.99, 16.541], [5.514, 6.663, 22.055], [4.397, 1.411, 22.341], [0.589, 4.914, 23.867], [9.76, 8.761, 15.266], [8.237, 10.162, 21.858], [6.985, 10.162, 23.441], [9.648, 4.912, 22.342], [8.28, 8.412, 23.815], [6.327, 8.031, 14.257], [0.589, 8.409, 23.868], [2.494, 6.932, 19.741], [0.35, 8.313, 16.97], [3.93, 6.658, 17.927], [9.556, 7.055, 18.191], [1.611, 1.108, 19.168], [7.131, 1.075, 19.439], [8.236, 6.662, 21.859], [0.264, 6.661, 22.047], [5.837, 4.912, 23.866], [7.176, 8.758, 19.158], [3.937, 3.178, 18.014], [4.401, 4.912, 22.337], [5.836, 1.411, 23.868], [2.983, 3.157, 21.854], [3.028, 1.413, 23.817], [3.923, 4.993, 20.156], [8.234, 3.165, 21.857], [1.693, 8.497, 20.598], [5.516, 10.163, 22.048], [2.43, 3.261, 19.674], [8.872, 2.286, 14.919], [1.814, 4.187, 12.964], [1.856, 8.673, 15.562], [4.375, 7.771, 14.233], [2.582, 4.764, 14.899], [1.377, 1.171, 16.242], [2.943, 6.803, 15.813], [5.616, 3.147, 14.276], [4.524, 10.062, 18.276], [2.807, 2.932, 16.08], [1.654, 0.033, 14.365], [8.32, 5.261, 16.759], [3.785, 8.075, 12.053], [3.983, 3.498, 12.187], [0.271, 5.459, 12.061], [7.107, 3.083, 15.801], [1.777, 0.027, 10.67], [5.179, 5.368, 10.661], [1.172, 3.446, 17.634]]}, "structure_after_r2SCAN": {"cell_angstrom": [10.5, 10.5, 29.0], "elements": "O O O Si O O Si Si O O O O O O Si O O Si Si O O O Si O O Si Si Si Si O O O Si Si O O O O O O O O O Si O Si O O O O O O Si Si Si O Si O Si O Si O O Si O Si Si O O O O O O O Hf O O O Hf O O O Hf O O O O Hf Hf Hf O Hf Hf Hf O Hf Hf O Hf O Hf Hf O O O Hf Hf O O O O O Hf O O O Hf O O O Hf Hf O Hf O Hf Hf O O O O O O O O O Hf O O O O O O O Sm O Sm O O O O Sm O O Gd Gd O Gd O O Sm Gd O O", "tags": "00101011101100111000011000001111010101111000110011001100011111110000110021212221121112122211212111211121221221111212221222212111111222112222121211111111111111111111", "positions_angstrom": [[1.993, 1.491, 8.725], [4.124, 2.274, 7.328], [9.923, 0.315, 13.462], [9.264, 4.665, 5.804], [8.476, 9.059, 10.112], [5.684, 2.677, 5.297], [4.951, 9.211, 9.177], [4.659, 3.89, 10.554], [8.226, 1.067, 10.104], [8.797, 4.752, 7.359], [2.02, 8.868, 18.102], [0.933, 5.718, 9.508], [2.145, 7.383, 7.788], [10.11, 0.345, 8.481], [9.232, 2.235, 10.686], [6.326, 8.401, 12.102], [3.431, 3.709, 9.504], [0.971, 0.713, 7.718], [4.201, 2.12, 5.722], [4.209, 0.537, 5.36], [8.827, 8.846, 5.814], [5.511, 1.256, 12.378], [8.61, 10.357, 9.136], [0.707, 1.694, 6.435], [6.186, 9.282, 5.793], [2.077, 8.446, 6.556], [9.853, 7.606, 6.123], [4.667, 9.713, 6.181], [5.176, 1.171, 10.778], [3.588, 1.156, 10.649], [0.24, 1.693, 10.728], [6.788, 5.044, 8.72], [0.854, 7.152, 8.753], [9.677, 2.002, 13.555], [7.365, 2.613, 7.428], [7.608, 6.727, 10.674], [4.688, 10.034, 7.77], [3.549, 8.955, 9.921], [8.847, 8.478, 12.634], [0.823, 7.964, 10.224], [5.7, 2.666, 10.214], [10.065, 7.369, 7.75], [2.804, 2.816, 5.149], [7.881, 3.848, 8.345], [5.793, 10.33, 10.059], [4.823, 2.492, 13.215], [1.689, 9.894, 7.16], [1.978, 3.761, 7.426], [0.74, 2.449, 13.533], [6.392, 3.841, 18.87], [3.549, 8.567, 5.88], [7.71, 10.076, 7.817], [8.996, 9.526, 13.938], [1.056, 6.404, 11.024], [2.926, 2.761, 8.295], [8.186, 3.61, 5.131], [1.425, 3.113, 6.041], [5.727, 7.706, 9.132], [6.98, 6.41, 16.101], [7.471, 9.953, 14.289], [6.363, 6.26, 9.724], [8.834, 2.532, 12.252], [3.506, 1.977, 14.033], [7.822, 8.209, 11.371], [9.304, 6.249, 5.387], [7.235, 2.443, 5.805], [7.643, 9.903, 6.206], [7.726, 0.898, 5.515], [8.764, 3.438, 9.644], [2.571, 6.354, 11.634], [0.268, 4.088, 5.47], [0.856, 7.983, 5.572], [8.262, 5.375, 23.663], [9.413, 8.887, 20.181], [1.718, 3.622, 23.287], [1.231, 5.838, 19.21], [8.26, 1.875, 23.659], [0.246, 10.623, 21.902], [9.633, 8.872, 22.189], [4.033, 1.774, 20.06], [9.837, 10.551, 17.813], [0.244, 3.624, 21.9], [5.423, 8.636, 18.32], [9.173, 3.341, 17.784], [9.046, 5.324, 19.731], [2.969, 10.63, 21.704], [4.253, 8.735, 20.004], [1.718, 10.623, 23.29], [1.719, 7.121, 23.283], [6.969, 7.122, 23.291], [5.405, 2.203, 16.558], [5.099, 5.342, 18.446], [4.385, 8.875, 22.186], [2.75, 10.376, 19.563], [3.013, 8.875, 23.656], [8.627, 10.579, 19.468], [8.283, 7.331, 19.556], [6.42, 6.774, 18.989], [6.965, 3.622, 23.288], [0.852, 6.656, 16.514], [8.211, 3.39, 19.53], [10.287, 5.461, 17.726], [0.57, 1.874, 23.716], [7.131, 6.588, 14.481], [3.013, 5.372, 23.654], [9.632, 1.873, 22.188], [0.272, 1.908, 17.532], [5.821, 8.876, 23.716], [5.494, 3.622, 21.898], [2.391, 9.622, 12.454], [9.517, 1.886, 20.064], [6.37, 7.951, 16.435], [5.307, 1.921, 18.485], [2.971, 7.124, 21.7], [5.737, 5.374, 16.441], [5.497, 7.124, 21.901], [4.38, 1.872, 22.188], [0.572, 5.376, 23.713], [9.679, 8.89, 15.232], [8.22, 10.623, 21.705], [6.968, 10.623, 23.288], [9.63, 5.373, 22.188], [8.263, 8.873, 23.661], [6.331, 8.344, 14.201], [0.572, 8.87, 23.714], [2.514, 7.362, 19.621], [0.356, 8.649, 16.87], [3.972, 7.066, 17.875], [9.569, 7.437, 18.062], [1.586, 1.471, 18.969], [7.171, 1.487, 19.097], [8.219, 7.123, 21.705], [0.247, 7.122, 21.894], [5.82, 5.373, 23.713], [7.209, 9.166, 19.002], [3.921, 3.67, 18.054], [4.384, 5.373, 22.184], [5.819, 1.872, 23.714], [2.966, 3.618, 21.701], [3.011, 1.874, 23.664], [3.928, 5.486, 20.067], [8.216, 3.626, 21.704], [1.691, 8.945, 20.452], [5.499, 10.624, 21.895], [2.292, 3.711, 19.569], [8.974, 2.344, 14.95], [1.89, 4.273, 12.918], [1.821, 8.976, 15.454], [4.397, 8.097, 14.156], [2.707, 4.934, 14.84], [1.553, 1.482, 16.139], [2.985, 7.056, 15.736], [5.865, 3.328, 14.053], [4.568, 10.472, 18.145], [3.162, 3.111, 16.02], [1.811, 0.3, 14.239], [8.287, 5.62, 16.659], [3.844, 8.074, 11.97], [4.11, 3.587, 12.084], [0.222, 5.626, 12.118], [7.175, 3.368, 15.797], [1.784, 0.004, 10.615], [5.198, 5.445, 10.574], [1.137, 3.819, 17.457]]}, "notes_on_the_results": {"known_limit": "Where our DFT code holds a lanthanide's 4f shell in the core, it uses pslibrary's PAW files with an added f projector. That projector was set by agreement with VASP, so a repeat in VASP isn't wholly independent. "}, "run_times": ["melt and quench of 2 cells with the learned potential PET-MAD, 64 runs (164 atoms): 3,923 to 6,856 s each on 4 vCPUs (AMD EPYC).", "r²SCAN relaxation in VASP, 127 runs (164 atoms): 1,276 to 7,498 s each on 16 vCPUs (AMD EPYC, Intel Xeon).", "HSE06 single point in VASP, 4 runs (164 atoms): 1,474 to 2,266 s each on 16 vCPUs (AMD EPYC)."]}